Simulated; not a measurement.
{"formula": "K3Ti(O2)2F3", "space_group": "Cmcm", "property": "electric field gradients and quadrupole couplings", "method": {"name": "r²SCAN", "program": "dft", "known_error": "In our tests on 74 crystals, 83 quadrupole couplings of various elements lay typically 10% from the measured ones, and within 25% four times in five, though small ones can be far off."}, "notes": ["The gradients are for atoms at rest. Vzz is the tensor's principal value of largest size. A coupling is the size of eQVzz/h, for the isotope's tabulated quadrupole moment Q (Stone, IAEA, INDC(NDS)-0833, 2021). A site's number counts its element's sites in the structure's order.", "The remaining notes are on the crystal's structure and ground state.", "In a wide-gap oxide of Ti, V, Nb, Ta, Mo or W, the gap in r²SCAN is typically 0 to 15% below the measured edge of absorption, by our tests."], "values": {"sites": {"K1": {"Vzz_1e21_V_per_m2": -0.72, "asymmetry": 0.01, "isotope": "39K", "quadrupole_coupling_size_MHz": 1.05, "highest_NQR_line_MHz": 0.525}, "K2": {"Vzz_1e21_V_per_m2": -1.38, "asymmetry": 0.55, "isotope": "39K", "quadrupole_coupling_size_MHz": 2.01, "highest_NQR_line_MHz": 1.06}, "Ti": {"Vzz_1e21_V_per_m2": 6.75, "asymmetry": 0.15, "Vzz_axis": "along c (towards a neighbouring F)", "isotope": "49Ti", "quadrupole_coupling_size_MHz": 40.3, "highest_NQR_line_MHz": 8.62}, "O1": {"Vzz_1e21_V_per_m2": 26.8, "asymmetry": 0.32, "isotope": "17O", "quadrupole_coupling_size_MHz": 16.6, "highest_NQR_line_MHz": 4.88}, "O2": {"Vzz_1e21_V_per_m2": 29.3, "asymmetry": 0.27, "isotope": "17O", "quadrupole_coupling_size_MHz": 18.1, "highest_NQR_line_MHz": 5.36}, "F1": {"Vzz_1e21_V_per_m2": 4.99, "asymmetry": 0.21}, "F2": {"Vzz_1e21_V_per_m2": 4.55, "asymmetry": 0.06}}}, "structure": {"cell": {"a": 9.348, "b": 8.199, "c": 8.837}, "sites": [["K", "4c", 0, 0.2018, 0.25], ["K", "8e", 0.2983, 0, 0], ["Ti", "4c", 0, 0.7608, 0.25], ["O", "8g", 0.1445, 0.9246, 0.25], ["O", "8g", 0.2111, 0.7627, 0.25], ["F", "4c", 0, 0.5191, 0.25], ["F", "8f", 0, 0.2613, 0.5319]], "relaxed_in": "r²SCAN", "starting_structure": "a measured one from the Crystallography Open Database"}, "ground_state": {"method": "r²SCAN", "program": "dft", "energy_above_hull_meV_per_atom": 68, "magnetic_order": "none"}, "notes_on_the_results": {"notes": ["The remaining notes are on the crystal's structure and ground state.", "The crystal's relaxation began in space group Cmc2_1 with 22 atoms in the primitive cell, and ended within 0.03 Å of the higher symmetry of space group Cmcm."]}, "run_times": {"this_property": ["r²SCAN single point with electric field gradients (22 atoms, 108 k-points): 17 s on 4 vCPUs (AMD EPYC)."]}}